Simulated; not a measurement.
{"formula": "GeB2S4", "space_group": "Cccm", "property": "spin–orbit splittings at the band edges", "method": {"name": "r²SCAN with spin–orbit coupling", "program": "dft", "known_error": "In our tests on 11 semiconductors with no atom heavier than tellurium, r²SCAN's split-off energies were typically 5% under the measured ones (in Carrier and Wei, arXiv:cond-mat/0403409), while its gaps are usually too narrow, and its spin splittings have had only one test against measurement (Sakano et al., arXiv:1205.3005)."}, "notes": ["The bands, and so the gap, were made self-consistent with spin–orbit coupling, with no atom moved.", "The crystal has an inversion, which with time reversal keeps every level twofold, so no band's spins are split.", "Coordinates of k are in the reciprocal axes of the conventional cell.", "The remaining notes are on the crystal's structure and ground state.", "The gap in r²SCAN is typically 20 to 30% too narrow, by our tests."], "values": {"r²SCAN_gap_without_the_coupling_eV": 2.03, "r²SCAN_gap_with_the_coupling_eV": 2.01, "valence_top_at": "near k = (0.39, 0, 0)", "conduction_bottom_at": "near k = (0.18, 1, 0)", "valence_spin_splitting_meV": 0, "valence_spin_splitting_coefficient_α_eV_Å": 0, "conduction_spin_splitting_meV": 0, "conduction_spin_splitting_coefficient_α_eV_Å": 0}, "structure": {"cell": {"a": 5.146, "b": 9.616, "c": 9.637}, "sites": [["Ge", "4a", 0, 0, 0.25], ["B", "8l", 0.0006, 0.2561, 0], ["S", "8k", 0.25, 0.25, 0.1492], ["S", "8l", 0.2399, 0.8988, 0]], "relaxed_in": "r²SCAN", "starting_structure": "a guess, made by putting other elements into a structure that a learned potential had relaxed, and scaling its cell"}, "ground_state": {"method": "r²SCAN", "program": "dft", "energy_above_hull_meV_per_atom": 125, "magnetic_order": "none"}, "notes_on_the_results": {"notes": ["Without the coupling, neither edge is a threefold level that lies clear of the other bands, so no split-off energy is given."]}, "run_times": {"this_property": ["r²SCAN+SOC single point with band energies (14 atoms, 48 k-points, with a search for the band edges over many further k-points): 11 s on 16 vCPUs (AMD EPYC)."]}}